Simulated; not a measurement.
{"formula": "AgAuTe2", "space_group": "C2/m", "property": "optical response and colour of a metal", "method": {"name": "r²SCAN+rVV10", "program": "dft", "known_error": "In our tests on 21 metals, its reflectance near 633 nm missed the measured one by 4 percentage points in the median, but by 19 to 28 in copper, TiN and AuAl₂, and in an earlier test by 38 in VN."}, "notes": ["The spectrum is that of independent particles, without local fields or spin–orbit coupling. The free electrons' damping isn't calculated, but taken as 0.1 eV. The transitions between bands are smeared by 0.1 eV, and their lifetimes, which would smooth peaks and dips, are left out.", "A reflectance is a flat surface's at normal incidence, and the colour is that of its mirror reflection in daylight. They and ε are means over polarisations. The film is free-standing and has that mean ε, and the sunlight is AM1.5G. The sphere is far smaller than the wavelength, and a value for a range is a mean over photon energy. The dip is the lowest clear local minimum from 390 to 750 nm, and its place is only rough.", "The lowest plasmon is taken as the first energy at which ε₁ rises through zero with an ε₂ under 2, or under 5 if that zero is sharp. The strongest peak of energy loss can lie far higher. Over 8 eV ε₁ often grazes zero, so the plasmon can be many eV wide, and another zero could have counted. Its energy hasn't been tested against measurement."], "values": {"unscreened_plasma_energy_of_free_electrons_eV": 5.07, "least_unscreened_plasma_energy_over_polarisations_eV": 3.18, "polarisation_of_plasmon_and_onset": "in the direction in which the crystal conducts best", "lowest_plasmon_eV": 14.8, "interband_onset_eV": null, "reflectance_percent": {"450 nm": 38, "550 nm": 59, "633 nm": 65, "650 nm": 67}, "permittivity_at_633_nm": {"ε1": -4.9, "ε2": 13}, "dip_in_reflectance": {"wavelength_nm": 420, "reflectance_percent": 32}, "interband_ε2": {"0.5 eV": 48, "0.75 eV": 43, "1 eV": 46, "1.25 eV": 23, "1.5 eV": 13, "2 eV": 13, "3 eV": 6.5, "5 eV": 6.8}, "plasmonic_quality_−ε1/ε2_at_633_nm": 0.37, "colour_CIELAB": {"L*": 81, "a*": -5, "b*": 18, "C*": 19}, "sunlight_absorbed_by_an_opaque_piece_percent": 37, "daylight_through_a_10_nm_film_percent": 35, "width_of_hyperbolic_range_eV": 0.24, "absorption_of_a_small_sphere_in_water_um2_per_um3": {"400 to 700 nm": 26, "700 to 1350 nm": 3.0}, "mean_interband_ε2_from_800_to_2500_nm": 34}, "structure": {"cell": {"a": 7.434, "b": 4.093, "c": 7.002, "beta": 110.66}, "sites": [["Ag", "2a", 0, 0, 0], ["Au", "2d", 0, 0.5, 0.5], ["Te", "4i", 0.2959, 0, 0.7471]], "relaxed_in": "r²SCAN+rVV10", "starting_structure": "a calculated one from the Alexandria database"}, "ground_state": {"method": "r²SCAN+rVV10", "program": "dft", "energy_above_hull_meV_per_atom": 63, "magnetic_order": "none"}, "notes_on_the_results": {"notes": ["The free electrons' plasma energy is 5.07 eV (5.9 along b, 5.7 at 50° from c and 3.2 at 29° from a). The plasmon is given for light polarised in the direction in which the crystal conducts best. That polarisation's ε₁ first rises through zero at 2.83 eV, but with an ε₂ of 6.0 that is too damped to count as a plasmon. The lowest zero that is sharp, or has little loss, is the plasmon at 14.80 eV.", "Up to 8 eV, the mean ε₂ of the transitions between bands has a local peak of 13 at 3.8 eV. For light polarised in the direction in which the crystal conducts best, the ε₂ of the transitions between bands is already over 1 at 0.3 eV, the lowest energy that is looked at, so no onset is given. A clear window, in which it stays under 1 just above the plasmon, is looked for only where the plasmon lies under 5 eV.", "At 633 nm, by axis, ε is −11 + 9.2i at 51° from c, −9.2 + 7.0i along b and 6.0 + 24i at 30° from a. Depending on the polarisation, the reflectance runs from 54 to 72%, a contrast of 18 points.", "Between 0.5 and 5 eV, a small sphere of it in water absorbs with its most prominent peak at 2.68 eV, where its cross-section for each volume is 43 μm² per μm³ and ε is −1.8 + 4.8i for the polarisation that absorbs most. By 5 eV that cross-section has risen further, to 79. The sphere's plasmon needs ε₁ near −3.5 and a small ε₂.", "From 1.37 eV to 1.61 eV the crystal is hyperbolic: ε₁ is negative for one polarisation and positive for another, and in both larger in size than ε₂. The loss matters least at 1.48 eV, where ε is −27 + 11i along b and 16 + 14i at 31° from c. Its lower end is set by the positive ε₁, and just beyond it ε is 14 + 14i at 31° from c. Its upper end is set by the positive ε₁, and just beyond it ε is 17 + 18i at 33° from c.", "r²SCAN+rVV10 puts the filled d bands of Ag and Au too high, so any transitions from them begin too low, in a true metal by some tenths of an eV."]}, "run_times": {"this_property": ["r²SCAN+rVV10 single point with independent-particle optics (4 atoms, 648 k-points, 324-point k-mesh for the optics, 65 bands, k·p interpolation between the k-points): 51 s on 4 vCPUs (Intel Xeon)."]}}